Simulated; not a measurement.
{"material": "I4/mmm TiAl₃(101) on P4₂/nmc Nb₄O₅(100)", "family": "joints between two conductors", "design": {"substrate": "Nb4O5", "film": "TiAl3", "fit": 1}, "method": "One abrupt interface between two stoichiometric slabs in vacuum, at 0 K, with the film strained to the substrate. Indices are on the axes of each space group's standard setting. Each crystal was relaxed beforehand in r²SCAN+rVV10 in VASP. The learned potential PET-MAD ranked its faces and endings, and with D3 chose the arrangement, and but for magnetic metals and some other magnets set the film's thinning and inner displacements and each slab's far face, which DFT holds as they are. r²SCAN+rVV10 in our DFT code (PAW, 480 eV, dipole correction) relaxed up to 6 Å on each side of the interface, and the same atoms of each slab alone, for up to three pairs of endings. The values are those of the pair with the highest work of separation less the cost of its two cuts, which is the potential's less what the bare slabs gain in DFT.", "check_against_measurements": {"summary": "The works were compared with published values for 30 pairs. The 6 pairs of solid elements, whose values rest on estimated surface energies, were 0.27 J/m² off (root mean square), but the 24 of a metal on a carbide, nitride or boride, mostly measured as liquid drops and then raised by 28% (the median by which the solid metals' calculated surface energies exceed their liquids' measured surface tensions), were 1.3 J/m² too high on average, and their differences hardly beat predicting none (1.15 against 1.26 J/m²). The work functions of 41 faces, nearly all of elements, were 0.31 eV off, and 0.11 eV too low on average. Works between other compounds, and the distance, are unchecked. About a fifth of the library was added after this comparison: most of its magnets, ordered alloys and semimetals, every crystal of over 24 atoms, and those with Pr, Nd or a noble gas.", "properties": {"work of separation": {"bar": "missed, with an error in a change of 1.18 J/m², against a bar of 0.45 and 1.44 for predicting no change", "least_change_taken_as_resolved": "1.45 J/m²"}, "contact potential": {"bar": "missed, with an error in a change of 0.41 eV, against a bar of 0.30 and 0.82 for predicting no change", "least_change_taken_as_resolved": "0.45 eV"}}}, "warnings": ["Nothing tests how far the two crystals would react in time, or whether this interface could be grown. Other faces, endings or oxygen contents can give very different values."], "caution": "Some of these results are doubtful; see the notes after them.", "substrate": {"formula": "Nb4O5", "space_group": "P4_2/nmc", "lattice_lengths_A": [6.645, 6.645, 4.8], "face": "(100)", "cells_in_the_ending": 1, "outer_planes_before_relaxing": "Nb₂O, NbO₂ at 1.4 Å, NbO₂ at 1.9 Å", "on_the_relaxed_bare_face": "each element's outermost atom lies at a depth of 0.0 Å for O and 1.1 Å for Nb", "bare_work_function_eV": 4.3}, "film": {"formula": "TiAl3", "space_group": "I4/mmm", "lattice_lengths_A": [3.816, 3.816, 8.548], "face": "(101)", "cells_in_the_ending": 1, "outer_planes_before_relaxing": "Al, Ti at 0.9 Å, Al at 1.7 Å, Al at 2.6 Å", "on_the_relaxed_bare_face": "each element's outermost atom lies at a depth of 0.0 Å for Al and 0.8 Å for Ti", "note": "The lattice lengths are the unstrained crystal's, and the bare levels the strained film's.", "bare_work_function_eV": 4.44}, "fit": "7 cells of TiAl₃(101) on 4 of Nb₄O₅(100), with [10-1] along [001], in 127.6 Å² and 256 atoms; the film is strained by +2.5% and −0.5% in the plane and +0.0% along its normal", "values": {"work_of_separation_J_per_m2": 3.64, "shortest_distance_across_A": 1.84, "contact_potential_eV": 0.14}, "standard_errors": {}, "definitions": {"work_of_separation_J_per_m2": "The energy to part the interface into two relaxed slabs, with the film still strained.", "shortest_distance_across_A": "The shortest distance between an atom of the substrate and one of the film.", "contact_potential_eV": "The film's work function less the substrate's, on the bare faces that join."}, "search": ["the learned potential PET-MAD, with D3's dispersion, relaxed 96 placings of 6 pairs of endings, and has a work of separation of 3.75 J/m² for this one", "Nb₄O₅ ends, before relaxing and in one cell of its face, in Nb₂O, NbO₂ at 1.4 Å, NbO₂ at 1.9 Å", "TiAl₃ ends, before relaxing and in one cell of its face, in Al, Ti at 0.9 Å, Al at 1.7 Å, Al at 2.6 Å"], "other_endings": ["in the same DFT with TiAl₃ ending in Al, Al at 0.9 Å, Ti at 1.7 Å, Al at 2.6 Å, which ranks 0.55 J/m² behind: contact potential −0.22 eV and work of separation 3.10 J/m², with a bare work function of 4.09 eV for TiAl₃ and Al–O nearest across (its joined cell's furthest atom, of Al, moved 0.79 Å; less sure, for a rearranged bare slab)", "in the same DFT with Nb₄O₅ ending in NbO₂, NbO₂ at 0.6 Å, Nb₂O at 2.0 Å, which ranks 1.01 J/m² behind: contact potential +1.10 eV and work of separation 2.70 J/m², with a bare work function of 3.34 eV for Nb₄O₅ and Al–O nearest across (its joined cell's furthest atom, of Nb, moved 0.47 Å)"], "bonding": "shortest distance across 1.84 Å (Al–O, the film's atom first); contacts within 1.17 times their covalent radii and 0.7 Å of both atoms' shortest: Al–O 1.6 per nm² at 1.84–1.88 Å, Ti–O 3.1 per nm² at 2.02–2.30 Å, Ti–Nb 7.1 per nm² at 2.67–3.06 Å, Al–Nb 19.6 per nm² at 2.71–3.32 Å", "structure": {"cell_A": [[-9.6, 0.0, 0.0], [-4.8, -13.29, 0.0], [0.0, 0.0, 40.32]], "symbols": "Nb O O O O Nb Nb Nb O Nb O O O O Nb Nb Nb O Nb O O O O Nb Nb Nb O Nb O O O O Nb Nb Nb O Nb O O O O Nb Nb Nb O Nb O O O O Nb Nb Nb O Nb O O O O Nb Nb Nb O Nb O O O O Nb Nb Nb O Nb O O O O Nb Nb Nb O Nb O O O O Nb Nb Nb O Nb O O O O Nb Nb Nb O Nb O O O O Nb Nb Nb O Nb O O O O Nb Nb Nb O Nb O O O O Nb Nb Nb O Nb O O O O Nb Nb Nb O Nb O O O O Nb Nb Nb O Al Al Ti Al Al Al Ti Al Al Al Ti Al Al Al Ti Al Al Al Ti Al Al Al Ti Al Al Al Ti Al Al Al Ti Al Al Al Ti Al Al Al Ti Al Al Al Ti Al Al Al Ti Al Al Al Ti Al Al Al Ti Al Al Al Ti Al Al Al Ti Al Al Al Ti Al Al Al Ti Al Al Al Ti Al Al Al Ti Al Al Al Ti Al Al Al Ti Al Al Al Ti Al Al Al Ti Al Al Al Ti Al Al Al Ti Al Al Al Ti Al Al Al Ti Al", "substrate_atoms": 144, "positions_from_the_learned_potential_A": [[-5.77, -3.32, 7.55], [-9.68, -5.09, 7.23], [-9.67, -1.55, 7.22], [-7.2, -4.71, 7.69], [-7.2, -1.93, 7.7], [-6.18, -6.64, 7.82], [-8.57, -1.34, 9.04], [-8.57, -5.31, 9.04], [-9.57, -3.32, 9.17], [-6.19, -6.64, 10.44], [-7.19, -4.76, 10.52], [-7.19, -1.88, 10.52], [-9.59, -5.21, 10.98], [-9.59, -1.43, 10.98], [-5.81, -3.32, 11.12], [-8.18, -1.96, 12.41], [-8.18, -4.68, 12.41], [-7.2, -6.64, 12.41], [-5.78, -3.32, 13.77], [-9.6, -5.23, 13.83], [-9.6, -1.42, 13.83], [-7.19, -4.75, 14.3], [-7.19, -1.9, 14.29], [-6.22, -6.66, 14.36], [-8.56, -1.35, 15.73], [-8.56, -5.32, 15.73], [-9.54, -3.34, 15.71], [-6.2, -6.7, 17.09], [-7.15, -4.81, 17.19], [-7.2, -1.93, 17.17], [-9.55, -5.22, 17.59], [-9.55, -1.43, 17.62], [-5.8, -3.36, 17.86], [-8.13, -1.89, 19.14], [-8.15, -4.99, 19.13], [-7.2, -6.87, 19.08], [-10.57, -3.32, 7.55], [-4.88, -5.09, 7.23], [-4.87, -1.55, 7.22], [-2.4, -4.71, 7.69], [-2.4, -1.93, 7.7], [-10.98, -6.64, 7.82], [-3.77, -1.34, 9.04], [-3.77, -5.31, 9.04], [-4.77, -3.32, 9.17], [-10.99, -6.64, 10.44], [-2.39, -4.76, 10.52], [-2.39, -1.88, 10.52], [-4.79, -5.21, 10.98], [-4.79, -1.43, 10.98], [-10.61, -3.32, 11.12], [-3.38, -1.96, 12.41], [-3.38, -4.68, 12.41], [-2.4, -6.64, 12.41], [-10.58, -3.32, 13.77], [-4.8, -5.23, 13.83], [-4.8, -1.42, 13.83], [-2.41, -4.74, 14.32], [-2.39, -1.88, 14.25], [-11.02, -6.64, 14.35], [-3.83, -1.36, 15.65], [-3.84, -5.27, 15.75], [-4.94, -3.39, 15.82], [-10.97, -6.62, 17.04], [-2.33, -4.72, 17.07], [-2.21, -1.97, 16.79], [-4.74, -5.23, 17.72], [-4.89, -1.46, 17.47], [-10.42, -3.32, 17.61], [-3.23, -1.72, 18.54], [-3.16, -4.27, 18.95], [-11.53, -6.37, 19.27], [-5.77, -9.97, 7.55], [-9.68, -11.73, 7.23], [-9.67, -8.2, 7.22], [-7.2, -11.36, 7.69], [-7.2, -8.58, 7.7], [-6.18, -13.29, 7.82], [-8.57, -7.99, 9.04], [-8.57, -11.95, 9.04], [-9.57, -9.97, 9.17], [-6.19, -13.29, 10.44], [-7.19, -11.41, 10.52], [-7.19, -8.53, 10.52], [-9.59, -11.86, 10.98], [-9.59, -8.08, 10.98], [-5.81, -9.97, 11.12], [-8.18, -8.61, 12.41], [-8.18, -11.33, 12.41], [-2.4, 0.0, 12.41], [-5.78, -9.97, 13.77], [-9.6, -11.87, 13.83], [-9.6, -8.06, 13.83], [-7.21, -11.38, 14.32], [-7.21, -8.56, 14.31], [-6.2, -13.27, 14.31], [-8.61, -8.05, 15.76], [-8.63, -11.95, 15.74], [-9.74, -9.96, 15.85], [-1.33, -0.02, 16.99], [-7.18, -11.48, 17.19], [-7.19, -8.65, 17.14], [-9.64, -11.89, 17.62], [-9.57, -8.06, 17.71], [-5.78, -10.05, 17.78], [-8.14, -8.87, 19.13], [-8.1, -12.22, 19.0], [-1.8, -0.44, 19.34], [-10.57, -9.97, 7.55], [-4.88, -11.73, 7.23], [-4.87, -8.2, 7.22], [-12.0, -11.36, 7.69], [-12.0, -8.58, 7.7], [-10.98, -13.29, 7.82], [-3.77, -7.99, 9.04], [-13.37, -11.95, 9.04], [-4.77, -9.97, 9.17], [-10.99, -13.29, 10.44], [-11.99, -11.41, 10.52], [-11.99, -8.53, 10.52], [-4.79, -11.86, 10.98], [-4.79, -8.08, 10.98], [-10.61, -9.97, 11.12], [-3.38, -8.61, 12.41], [-12.98, -11.33, 12.41], [-7.2, 0.0, 12.41], [-10.58, -9.97, 13.77], [-4.8, -11.87, 13.83], [-4.8, -8.06, 13.83], [-12.02, -11.37, 14.31], [-12.01, -8.55, 14.32], [-11.05, -13.27, 14.36], [-3.81, -8.01, 15.76], [-13.4, -11.89, 15.76], [-4.9, -9.98, 15.82], [-11.08, -13.26, 17.08], [-12.01, -11.3, 17.19], [-11.99, -8.47, 17.22], [-4.78, -11.88, 17.69], [-4.83, -8.12, 17.64], [-10.58, -9.91, 17.8], [-3.37, -7.85, 19.1], [-12.99, -11.21, 19.18], [-12.04, -13.22, 19.06], [-10.81, -13.0, 33.1], [-9.1, -11.1, 32.36], [-7.2, -13.0, 31.54], [-9.98, -13.0, 30.6], [-7.97, -11.1, 29.76], [-10.79, -11.1, 28.9], [-8.79, -13.0, 28.04], [-11.59, -13.0, 27.17], [-9.58, -11.1, 26.3], [-7.58, -12.99, 25.45], [-10.38, -12.99, 24.56], [-8.39, -11.1, 23.7], [-11.14, -11.11, 22.86], [-9.17, -12.96, 21.81], [-2.38, -1.56, 21.15], [-10.02, -10.85, 20.32], [-6.01, -11.1, 33.1], [-4.3, -9.2, 32.36], [-12.0, -11.1, 31.54], [-5.18, -11.1, 30.6], [-12.77, -9.2, 29.76], [-5.99, -9.2, 28.9], [-13.59, -11.1, 28.04], [-6.79, -11.1, 27.17], [-4.78, -9.2, 26.3], [-12.38, -11.11, 25.44], [-5.57, -11.1, 24.59], [-3.57, -9.19, 23.73], [-6.34, -9.16, 22.89], [-4.3, -11.11, 22.02], [-12.0, -13.04, 21.05], [-5.25, -9.34, 20.35], [-10.81, -9.2, 33.1], [-9.1, -7.3, 32.36], [-7.2, -9.2, 31.54], [-9.98, -9.2, 30.6], [-7.97, -7.3, 29.76], [-10.79, -7.3, 28.9], [-8.79, -9.2, 28.04], [-11.59, -9.2, 27.17], [-9.58, -7.3, 26.3], [-7.58, -9.2, 25.44], [-10.37, -9.2, 24.59], [-8.36, -7.25, 23.72], [-11.14, -7.34, 22.87], [-9.09, -9.11, 22.01], [-7.18, -10.95, 21.15], [-10.23, -7.37, 20.26], [-6.01, -7.3, 33.1], [-4.3, -5.4, 32.36], [-12.0, -7.3, 31.54], [-5.18, -7.3, 30.6], [-3.17, -5.4, 29.76], [-5.99, -5.4, 28.9], [-3.99, -7.3, 28.04], [-6.79, -7.3, 27.17], [-4.78, -5.4, 26.3], [-2.77, -7.31, 25.47], [-5.57, -7.3, 24.59], [-3.57, -5.47, 23.74], [-6.35, -5.41, 22.9], [-4.37, -7.34, 21.9], [-12.0, -9.26, 21.15], [-5.27, -5.27, 20.35], [-10.81, -5.4, 33.1], [-9.1, -3.5, 32.36], [-7.2, -5.4, 31.54], [-9.98, -5.4, 30.6], [-7.97, -3.51, 29.76], [-10.79, -3.51, 28.9], [-8.79, -5.4, 28.04], [-1.99, -5.41, 27.17], [-9.58, -3.51, 26.3], [-7.58, -5.39, 25.47], [-10.38, -5.41, 24.57], [-8.38, -3.51, 23.72], [-1.57, -3.52, 22.87], [-9.16, -5.39, 21.89], [-7.16, -7.2, 21.08], [-10.19, -3.48, 20.28], [-6.01, -3.5, 33.1], [-4.3, -1.6, 32.36], [-2.4, -3.51, 31.54], [-5.18, -3.5, 30.6], [-3.17, -1.61, 29.76], [-5.99, -1.61, 28.9], [-3.99, -3.5, 28.04], [-6.79, -3.51, 27.17], [-4.78, -1.61, 26.3], [-2.79, -3.5, 25.43], [-5.58, -3.5, 24.61], [-3.59, -1.55, 23.7], [-6.33, -1.61, 22.86], [-4.28, -3.56, 22.09], [-2.38, -5.54, 21.18], [-5.2, -1.91, 20.34], [-1.2, -1.61, 33.1], [-13.9, -13.0, 32.36], [-7.2, -1.61, 31.54], [-9.98, -1.61, 30.6], [-12.77, -13.0, 29.76], [-5.99, -13.0, 28.9], [-8.79, -1.61, 28.04], [-1.99, -1.61, 27.17], [-4.78, -13.0, 26.3], [-7.58, -1.61, 25.45], [-0.79, -1.6, 24.56], [-13.17, -13.03, 23.7], [-6.38, -12.95, 22.87], [-9.14, -1.62, 21.92], [-7.14, -3.53, 21.19], [-5.33, -12.93, 20.38]], "relaxed_positions_A": [[-5.77, -3.32, 7.55], [-9.68, -5.09, 7.23], [-9.67, -1.55, 7.22], [-7.2, -4.71, 7.69], [-7.2, -1.93, 7.7], [-6.18, -6.64, 7.82], [-8.57, -1.34, 9.04], [-8.57, -5.31, 9.04], [-9.57, -3.32, 9.17], [-6.19, -6.64, 10.44], [-7.19, -4.76, 10.52], [-7.19, -1.88, 10.52], [-9.59, -5.21, 10.98], [-9.59, -1.43, 10.98], [-5.81, -3.32, 11.12], [-8.18, -1.96, 12.41], [-8.18, -4.68, 12.41], [-7.2, -6.64, 12.41], [-5.78, -3.32, 13.77], [-9.6, -5.23, 13.83], [-9.6, -1.42, 13.83], [-7.19, -4.75, 14.31], [-7.19, -1.89, 14.3], [-6.21, -6.66, 14.38], [-8.57, -1.34, 15.72], [-8.56, -5.33, 15.73], [-9.54, -3.35, 15.72], [-6.2, -6.7, 17.1], [-7.14, -4.82, 17.19], [-7.19, -1.92, 17.15], [-9.53, -5.22, 17.62], [-9.53, -1.43, 17.63], [-5.82, -3.35, 17.86], [-8.09, -1.92, 19.1], [-8.1, -4.95, 19.1], [-7.29, -6.87, 19.03], [-10.57, -3.32, 7.55], [-4.88, -5.09, 7.23], [-4.87, -1.55, 7.22], [-2.4, -4.71, 7.69], [-2.4, -1.93, 7.7], [-10.98, -6.64, 7.82], [-3.77, -1.34, 9.04], [-3.77, -5.31, 9.04], [-4.77, -3.32, 9.17], [-10.99, -6.64, 10.44], [-2.39, -4.76, 10.52], [-2.39, -1.88, 10.52], [-4.79, -5.21, 10.98], [-4.79, -1.43, 10.98], [-10.61, -3.32, 11.12], [-3.38, -1.96, 12.41], [-3.38, -4.68, 12.41], [-2.4, -6.64, 12.41], [-10.58, -3.32, 13.77], [-4.8, -5.23, 13.83], [-4.8, -1.42, 13.83], [-2.41, -4.74, 14.32], [-2.39, -1.89, 14.27], [-11.02, -6.64, 14.36], [-3.81, -1.37, 15.65], [-3.82, -5.27, 15.76], [-4.93, -3.36, 15.82], [-10.96, -6.59, 17.05], [-2.32, -4.69, 17.08], [-2.2, -1.96, 16.83], [-4.73, -5.23, 17.71], [-4.9, -1.44, 17.48], [-10.4, -3.32, 17.6], [-3.27, -1.66, 18.54], [-3.18, -4.23, 18.95], [-11.45, -6.43, 19.25], [-5.77, -9.97, 7.55], [-9.68, -11.73, 7.23], [-9.67, -8.2, 7.22], [-7.2, -11.36, 7.69], [-7.2, -8.58, 7.7], [-6.18, -13.29, 7.82], [-8.57, -7.99, 9.04], [-8.57, -11.95, 9.04], [-9.57, -9.97, 9.17], [-6.19, -13.29, 10.44], [-7.19, -11.41, 10.52], [-7.19, -8.53, 10.52], [-9.59, -11.86, 10.98], [-9.59, -8.08, 10.98], [-5.81, -9.97, 11.12], [-8.18, -8.61, 12.41], [-8.18, -11.33, 12.41], [-2.4, 0.0, 12.41], [-5.78, -9.97, 13.77], [-9.6, -11.87, 13.83], [-9.6, -8.06, 13.83], [-7.21, -11.37, 14.33], [-7.2, -8.56, 14.32], [-6.21, -13.27, 14.33], [-8.6, -8.03, 15.76], [-8.61, -11.97, 15.74], [-9.71, -9.98, 15.88], [-1.31, -0.02, 17.0], [-7.18, -11.49, 17.22], [-7.2, -8.67, 17.16], [-9.64, -11.89, 17.6], [-9.57, -8.05, 17.72], [-5.76, -10.06, 17.74], [-8.15, -8.88, 19.13], [-8.15, -12.22, 19.01], [-1.76, -0.38, 19.25], [-10.57, -9.97, 7.55], [-4.88, -11.73, 7.23], [-4.87, -8.2, 7.22], [-12.0, -11.36, 7.69], [-12.0, -8.58, 7.7], [-10.98, -13.29, 7.82], [-3.77, -7.99, 9.04], [-13.37, -11.95, 9.04], [-4.77, -9.97, 9.17], [-10.99, -13.29, 10.44], [-11.99, -11.41, 10.52], [-11.99, -8.53, 10.52], [-4.79, -11.86, 10.98], [-4.79, -8.08, 10.98], [-10.61, -9.97, 11.12], [-3.38, -8.61, 12.41], [-12.98, -11.33, 12.41], [-7.2, 0.0, 12.41], [-10.58, -9.97, 13.77], [-4.8, -11.87, 13.83], [-4.8, -8.06, 13.83], [-12.01, -11.37, 14.32], [-12.0, -8.55, 14.33], [-11.04, -13.27, 14.36], [-3.78, -7.98, 15.77], [-13.4, -11.91, 15.76], [-4.88, -9.96, 15.85], [-11.08, -13.26, 17.08], [-12.03, -11.28, 17.2], [-11.98, -8.42, 17.29], [-4.77, -11.89, 17.69], [-4.81, -8.11, 17.64], [-10.58, -9.89, 17.76], [-3.41, -7.73, 19.12], [-12.99, -11.21, 19.17], [-12.14, -13.22, 19.01], [-10.81, -12.99, 33.17], [-9.11, -11.09, 32.43], [-7.2, -12.99, 31.6], [-9.99, -12.99, 30.66], [-7.98, -11.09, 29.83], [-10.8, -11.09, 28.97], [-8.8, -12.99, 28.11], [-11.6, -12.99, 27.24], [-9.59, -11.09, 26.37], [-7.6, -12.99, 25.5], [-10.39, -13.0, 24.61], [-8.41, -11.1, 23.75], [-11.19, -11.1, 22.89], [-9.19, -12.94, 21.83], [-2.39, -1.54, 21.14], [-10.07, -10.85, 20.32], [-6.01, -11.09, 33.17], [-4.31, -9.19, 32.43], [-12.0, -11.09, 31.6], [-5.19, -11.09, 30.66], [-12.78, -9.2, 29.83], [-6.0, -9.2, 28.97], [-13.6, -11.09, 28.11], [-6.8, -11.1, 27.24], [-4.79, -9.2, 26.37], [-12.39, -11.1, 25.5], [-5.58, -11.09, 24.64], [-3.59, -9.19, 23.78], [-6.39, -9.16, 22.92], [-4.34, -11.09, 22.05], [-12.01, -13.02, 21.03], [-5.28, -9.32, 20.34], [-10.81, -9.19, 33.17], [-9.11, -7.29, 32.43], [-7.2, -9.2, 31.6], [-9.99, -9.19, 30.66], [-7.98, -7.3, 29.83], [-10.8, -7.3, 28.97], [-8.8, -9.19, 28.11], [-11.6, -9.2, 27.24], [-9.59, -7.3, 26.37], [-7.6, -9.19, 25.5], [-10.39, -9.2, 24.64], [-8.39, -7.25, 23.77], [-11.18, -7.33, 22.9], [-9.13, -9.13, 22.05], [-7.23, -10.94, 21.19], [-10.21, -7.38, 20.3], [-6.01, -7.3, 33.17], [-4.31, -5.4, 32.43], [-12.0, -7.3, 31.6], [-5.19, -7.3, 30.66], [-3.18, -5.4, 29.83], [-6.0, -5.4, 28.97], [-4.0, -7.3, 28.11], [-6.8, -7.3, 27.24], [-4.79, -5.4, 26.37], [-2.79, -7.3, 25.52], [-5.59, -7.3, 24.64], [-3.6, -5.46, 23.77], [-6.38, -5.41, 22.92], [-4.4, -7.34, 21.93], [-12.06, -9.26, 21.16], [-5.26, -5.27, 20.36], [-10.81, -5.4, 33.17], [-9.11, -3.5, 32.43], [-7.2, -5.4, 31.6], [-9.99, -5.4, 30.66], [-7.98, -3.5, 29.83], [-10.8, -3.5, 28.97], [-8.8, -5.4, 28.11], [-2.0, -5.4, 27.24], [-9.59, -3.5, 26.37], [-7.6, -5.39, 25.52], [-10.4, -5.4, 24.63], [-8.41, -3.5, 23.76], [-1.61, -3.52, 22.9], [-9.18, -5.4, 21.94], [-7.2, -7.22, 21.05], [-10.19, -3.5, 20.33], [-6.01, -3.5, 33.17], [-4.31, -1.6, 32.43], [-2.4, -3.5, 31.6], [-5.19, -3.5, 30.66], [-3.18, -1.6, 29.83], [-6.0, -1.6, 28.97], [-4.0, -3.5, 28.11], [-6.8, -3.5, 27.24], [-4.79, -1.6, 26.37], [-2.8, -3.49, 25.49], [-5.6, -3.5, 24.66], [-3.61, -1.56, 23.73], [-6.39, -1.6, 22.89], [-4.3, -3.56, 22.12], [-2.42, -5.52, 21.16], [-5.24, -1.93, 20.38], [-1.21, -1.6, 33.17], [-13.91, -12.99, 32.43], [-7.2, -1.6, 31.6], [-9.99, -1.6, 30.66], [-12.78, -12.99, 29.83], [-6.0, -12.99, 28.97], [-8.8, -1.6, 28.11], [-2.0, -1.6, 27.24], [-4.79, -12.99, 26.37], [-7.59, -1.6, 25.51], [-0.81, -1.6, 24.61], [-13.19, -13.02, 23.75], [-6.42, -12.95, 22.9], [-9.18, -1.6, 21.95], [-7.17, -3.53, 21.23], [-5.35, -12.9, 20.4]], "largest_force_eV_per_A": 0.06}, "notes_on_the_results": {"warnings": ["Alone, the slab of Nb₄O₅ has rearranged, moving an atom of O by 1.3 Å. Its bare levels are that slab's, and the work is measured against it."]}, "run_times": ["structure search with the learned potential PET-MAD and D3 (256 atoms): 1,159 s on 16 vCPUs (AMD EPYC).", "r²SCAN+rVV10 relaxation of a slab in our DFT code, 8 runs (112 to 256 atoms): 105 to 2,444 s each on 16 vCPUs (AMD EPYC, Intel Xeon).", "r²SCAN+rVV10 single point of a slab in our DFT code, 3 runs (256 atoms): 325 to 379 s each on 60 vCPUs (Intel Xeon).", "r²SCAN+rVV10 single point of a slab in our DFT code, 4 runs (112 to 144 atoms): 112 to 672 s each on 16 vCPUs (AMD EPYC)."]}